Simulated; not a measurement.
{"formula": "LaZnFeSnO6", "space_group": "Pc", "property": "refractive index and optical absorption", "method": {"name": "r²SCAN+U by independent particles, moved to HSE06's gap, without excitons, local fields, phonons or spin–orbit coupling", "program": "dft", "known_error": "We have no test on magnets, and in our tests on 54 other crystals with direct gaps over 1.2 eV, it missed the refractive index measured below the gap by 3% on average."}, "notes": ["In a magnet one shift for all transitions is crude, and those within an ion's own shell, which colour many such crystals, are missing. r²SCAN+U misplaces the f levels of La, so the transitions from or to them are unreliable.", "The onsets share the error of HSE06's gap. In our tests on 44 magnetic insulators of 3d metals, HSE06 missed the measured gap, mostly an edge of absorption, by 0.7 eV on average, and was usually too wide.", "The remaining notes are on the crystal's structure and ground state.", "In our tests on oxides, the gap in r²SCAN with a U missed measured ones by 0.5 eV on average, and was about as often too wide as too narrow.", "r²SCAN+U can choose the wrong magnetic order, or give one to a crystal that really has none."], "values": {"refractive_index_at_long_wavelengths": 2.08, "electronic_permittivity": 4.31, "refractive_index_at_589_nm": 2.14, "refractive_index_at_589_nm_by_polarisation": {"nearly perpendicular to the ab plane": 2.12, "along b": 2.13, "at 8° from a": 2.16}, "birefringence_at_long_wavelengths": 0.04, "birefringence_at_589_nm": 0.044, "abbe_number": 23, "onset_of_direct_absorption_at_1_per_μm_eV": 3.97, "onset_above_band_gap_eV": 0.04, "onset_of_direct_absorption_at_10_per_μm_eV": 4.3, "direct_absorption_at_589_nm_per_μm": 0, "efficiency_of_an_ideal_solar_cell_0.5_μm_thick_by_direct_absorption_percent": 0.0}, "structure": {"cell": {"a": 5.435, "b": 5.812, "c": 9.509, "beta": 124.7}, "sites": [["La", "2a", 0, 0.1948, 0], ["Zn", "2a", 0.4967, 0.1426, 0.4953], ["Fe", "2a", 0.7396, 0.2781, 0.2526], ["Sn", "2a", 0.2272, 0.2753, 0.7436], ["O", "2a", 0.0845, 0.0501, 0.3012], ["O", "2a", 0.3831, 0.4354, 0.2058], ["O", "2a", 0.4734, 0.0683, 0.6909], ["O", "2a", 0.5629, 0.2318, 0.0017], ["O", "2a", 0.8482, 0.2219, 0.4964], ["O", "2a", 0.9741, 0.455, 0.7988]], "relaxed_in": "r²SCAN+U (U = 2.5 eV on Fe)", "starting_structure": "a calculated one from the Alexandria database"}, "ground_state": {"method": "r²SCAN+U", "program": "dft", "energy_above_hull_meV_per_atom": 120, "magnetic_order": "antiferromagnetic"}, "notes_on_the_results": {"notes": ["Every transition is moved up by 1.04 eV, which makes the least direct gap 3.96 eV, as in HSE06. The band gap in HSE06 is 3.93 eV, and without phonons nothing is absorbed between the two.", "The transition across r²SCAN+U's least direct gap is weak: its Kane energy 2|p|²/m is 0.02 eV, as a mean over polarisations. The first transition at that point whose mean Kane energy is 1 eV or more lies 2.01 eV higher.", "The polarisations' onsets lie close together: their spread, from where one reaches 1 per μm to where all do, is 0.02 eV.", "Up to 11 eV, the mean ε₂, smoothed, has peaks of 3.6 at 5.4 eV and 4.3 at 9.8 eV."]}, "run_times": {"this_property": ["HSE06 single point with band energies (40 atoms, 16 k-points, bands at 5 k-points, spin-polarised): 1.9 min on 32 vCPUs (AMD EPYC).", "r²SCAN+U single point with independent-particle optics, 2 runs (40 atoms, 96 k-points, spin-polarised): 1.9 min (1 k-point for the optics, 128 empty bands) and 85 min (178 empty bands) on 16 vCPUs (AMD EPYC).", "Together these used 24 vCPU-hours."]}}